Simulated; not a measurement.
{"formula": "Pd8SnBi2", "space_group": "C2/m", "property": "Mössbauer parameters", "of": {"nucleus": "119Sn"}, "method": {"name": "r²SCAN", "program": "dft", "known_error": "In our tests its isomer shifts missed 27 measured ones by 0.12 mm/s on average, and its splittings were typically a quarter off, and too large for tin(II)."}, "notes": ["The parameters are for atoms at rest. Velocities are for the γ ray of 23.87 keV. The splitting has the sign of eQVzz, for the excited level's tabulated quadrupole moment Q of −132 mb (Stone, IAEA, INDC(NDS)-0833, 2021).", "The isomer shift is against CaSnO₃ or SnO₂, from the density at the nucleus by a straight line that is fitted to the measured shifts of 27 sites. How well it ranks similar crystals hasn't been tested.", "Spin–orbit coupling is left out, which can move the gradients at and beside Sn and Bi. In our tests it moved some heavy elements' by next to nothing, and Bi's in Bi₂Se₃ by over half."], "values": {"sites": {"Sn": {"isomer_shift_mm_per_s": 1.5, "quadrupole_splitting_mm_per_s": 0.53, "Vzz_1e21_V_per_m2": -6.43, "asymmetry": 0.04, "Vzz_axis": "at 34° to its shortest bond (to Pd)"}}}, "structure": {"cell": {"a": 15.134, "b": 4.183, "c": 6.35, "beta": 107.7}, "sites": [["Pd", "4i", 0.0826, 0, 0.446], ["Pd", "4i", 0.1708, 0, 0.9236], ["Pd", "4i", 0.3531, 0, 0.7996], ["Pd", "4i", 0.4663, 0, 0.2524], ["Sn", "2a", 0, 0, 0], ["Bi", "4i", 0.299, 0, 0.338]], "relaxed_in": "r²SCAN", "starting_structure": "a calculated one from the Alexandria database"}, "ground_state": {"method": "r²SCAN", "program": "dft", "energy_above_hull_meV_per_atom": 30, "magnetic_order": "none"}, "notes_on_the_results": {"notes": ["By Löwdin's projections, Sn's valence shell holds 1.35 s and 2.62 p electrons, of which the p orbital along the axis of Vzz holds 0.91 electrons, and the two across it 0.86 each on average. These counts move charge from anions to cations, so they compare only between sites with like neighbours, and to about 0.03 electron. In our tests an imbalance of under 0.2 electron followed the gradient poorly. In a few test crystals an s electron was worth about +3.6 mm/s of shift, and a p electron −0.4."]}, "run_times": {"this_property": ["r²SCAN single point with electric field gradients, 2 runs (11 atoms): 17 s (450 k-points) and 29 s (1,080 k-points) on 16 vCPUs (AMD EPYC).", "r²SCAN single point (11 atoms, 450 k-points): 23 s on 16 vCPUs (AMD EPYC).", "Together these used 18 vCPU-minutes."]}}